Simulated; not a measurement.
{"formula": "BaMg2PdZn", "space_group": "P4/mmm", "property": "plasma frequency and Fermi velocity", "method": {"name": "r²SCAN", "program": "The DFT code and BoltzTraP2 26.3.1", "known_error": "In our tests on 28 metals, its plasma frequencies missed the measured ones by 13% in the median and were mostly too high, most of all in the magnets Fe and FeSn, at 1.7 and 2.6 times the measured."}, "notes": ["BoltzTraP2 interpolated the bands from 955 irreducible k-points. The sums over the Fermi surface are at 300 K, without spin–orbit coupling. The plasma frequency is Drude's, unscreened. All electrons are taken to have one mean free path λ, which isn't calculated. Correlations that make electrons heavier are left out.", "These are the figures of the magnetic order that is given, and can change much with that order."], "caution": "The crystal's structure or ground state is in some doubt; see the notes after the results.", "values": {"plasma_frequency_eV": 3.59, "rms_fermi_velocity_1e5_m_per_s": 4.86, "resistivity_times_mean_free_path_1e-16_ohm_m2": 20.2, "lowest_plasma_frequency_eV": 3.46, "highest_plasma_frequency_eV": 3.84, "resistivity_times_mean_free_path_along_best_axis_1e-16_ohm_m2": 18.8, "resistivity_times_mean_free_path_along_worst_axis_1e-16_ohm_m2": 21.0, "spin_polarisation_of_current_percent": 18}, "structure": {"cell": {"a": 5.078, "c": 5.028}, "sites": [["Ba", "1a", 0, 0, 0], ["Mg", "2e", 0, 0.5, 0.5], ["Pd", "1d", 0.5, 0.5, 0.5], ["Zn", "1c", 0.5, 0.5, 0]], "relaxed_in": "r²SCAN", "starting_structure": "a calculated one from the Alexandria database"}, "ground_state": {"method": "r²SCAN", "program": "dft", "energy_above_hull_meV_per_atom": 85, "magnetic_order": "ferromagnetic"}, "notes_on_the_results": {"notes": ["The plasma frequency is 3.46 eV in the ab plane and 3.84 along c, with a root mean square of 3.59.", "The resistivity times λ is 21.0 × 10⁻¹⁶ Ω m² in the ab plane and 18.8 along c, with a harmonic mean of 20.2.", "The mean plasma frequency is 2.76 eV for the majority spin and 2.30 eV for the minority spin, which add in squares. In these sums the two spins have 0.35 and 0.20 states per eV and atom, with root-mean-square velocities of 4.68 and 5.16 × 10⁵ m/s. With one relaxation time, the current's spin polarisation is 18%, in favour of the majority spin.", "The remaining notes are on the crystal's structure and ground state.", "DFT often gives a metal weak moments that the real one lacks, so this one's may not be real."]}, "run_times": {"this_property": ["r²SCAN single point with band energies (5 atoms, 686 k-points, bands at 70 k-points, spin-polarised): 36 s on 4 vCPUs (AMD EPYC).", "r²SCAN single point with band energies, 6 runs (5 atoms, 686 k-points, spin-polarised): from 11 s (bands at 150 k-points) to 27 s (bands at 955 k-points) on 16 vCPUs (Intel Xeon), summing to 2.0 min.", "BoltzTraP2, band interpolation and Boltzmann transport, 4 runs (5 atoms, 9 bands): from 15 s (70 irreducible k-points) to 20 s (955 irreducible k-points) on 4 vCPUs (AMD EPYC), summing to 67 s.", "Together these used 38 vCPU-minutes."]}}